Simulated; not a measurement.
{"formula": "HgAsP", "space_group": "C2", "property": "lattice thermal conductivity", "of": {"temperature_K": 600}, "method": {"name": "the phonons' Boltzmann equation with three-phonon, four-phonon and isotope scattering but none by electrons, and wave-like tunnelling between branches, on forces from r²SCAN+rVV10", "program": "The DFT code, phono3py 4.13 and FourPhonon 1.3, with our own scripts for the force constants", "known_error": "In our tests near 300 K, some in PBEsol, crystals that were too anharmonic for this method or had imaginary modes came out at 0.3 to 4 times the measured value."}, "notes": ["As and P are ordered here on sites with like surroundings, over which a real sample may mix them at random. The conductivity is the ordered model's. Scattering by disorder is left out, so the disordered alloy's may be several times lower, above all where it mixes unlike masses.", "The supercells' electrons are smeared by 0.2 eV, which weakens any anomaly that comes from the Fermi surface.", "Wavevectors q are in the reciprocal axes of the conventional cell.", "The values leave out spin–orbit coupling."], "caution": "Some of these results are doubtful; see the notes after them.", "values": {"conductivity_W_per_m_K": null}, "structure": {"cell": {"a": 6.904, "b": 5.561, "c": 7.248, "beta": 103.66}, "sites": [["Hg", "4c", 0.2305, 0, 0.4914], ["As", "4c", 0.0995, 0.4681, 0.8684], ["P", "4c", 0.1012, 0.0421, 0.8994]], "relaxed_in": "r²SCAN+rVV10", "starting_structure": "a calculated one from the Alexandria database"}, "ground_state": {"method": "r²SCAN+rVV10", "program": "dft", "energy_above_hull_meV_per_atom": 101, "magnetic_order": "none"}, "notes_on_the_results": {"notes": ["The conductivity isn't settled, since in displacements as large as thermal motion's at 600 K the cubic forces are 31.5% of the harmonic ones, and we trust force constants of the lattice at rest only up to 30%. The fitted force constants give no imaginary phonon.", "Its phonons' widths are on average 20.6% of their frequencies, counting none as over 100%, where we trust this perturbation theory only up to 8%. Without four-phonon scattering, whose calculated rates are unsure once they are so high, the mean width would be 9.8%. The solution itself came to 0.54 W/(m K), as a mean over directions. That and the figures below may be far off, and count as no values. In our tests, crystals that were too anharmonic mostly came out at 0.4 to 0.9 times their measured conductivities, but CuI at 4 times. The force constants were fitted to the forces in 244 randomly displaced supercells, without the long-range forces of Born charges, which need a gap.", "By direction, the solution came to 0.56 W/(m K) along a, 0.89 along b and 0.21 along c, and its principal values are 0.18, 0.56 and 0.89. The lowest lies 1° from the normal to a and b.", "In r²SCAN+rVV10 the crystal has no gap, or one of under 0.1 eV. Heat that electrons carry, which is most of a good metal's, is left out, and so is their scattering of phonons. In our test, InAs, InSb and black phosphorus, whose calculated gaps are under 0.1 eV, came within 13% of their measured conductivities. Cu, TiC and θ-TaN came within 15% of the lattice's part in published calculations that have that scattering, but W was 4 times as high. Al was about 2 to 3.5 times as high as published even without it. TiN, HfN, TaC and NbC, which were checked for their high values, were 4 to 9 times as high as published lattice parts.", "The heat capacity is 1.81 MJ/(m³ K). In displacements as large as classical thermal motion's, the cubic forces are 32% of the harmonic ones. The strongest bonds set that figure, which says little of a loosely held atom. Over all the modes, most of which carry little heat, the phonons' widths are on average 20.6% of their frequencies, and would be 9.8% without four-phonon scattering. Four-phonon collisions make 38% of the scattering of those that carry the heat.", "Half of the heat is carried by phonons below 71 cm⁻¹, and nine tenths below 314, in a spectrum that reaches 381 and whose widest gap runs from 178 to 269. Half is carried by free paths of over 1.1 nm, in modes that hold 7.8% of the heat capacity. Half is carried by phonons that are faster than 1.6 km/s, and half by those that live longer than 0.62 ps. These medians follow whichever modes still carry the heat, so more scattering can raise them. Those figures are of the mean over directions. In the worst one, half of the heat is carried by modes that hold 0.33% of the heat capacity, and the carriers' velocities have a median component that way of 0.79 km/s, and their lifetimes a median of 2.1 ps. In the best, those are 5.3%, 1.7 km/s and 0.56 ps.", "By frequency, in steps of 50 cm⁻¹ from zero, the shares of the heat are 34, 29, 18, 3, 0, 5 and 11%. By branch, counted from the lowest at each wavevector, the first 6 carry 12, 10, 5, 3, 5 and 11%, and the other 12 together 54%.", "These are the 8 modes with the largest shares of the heat on this mesh of 2,106 wavevectors, each with its number of equivalent wavevectors, its frequency, speed and lifetime, and their joint share: branch 2 at q = (0, 1/13, 0), ×2, 5 cm⁻¹, 1.1 km/s, 58 ps, 1.1%; branch 1 at q = (0, 0, 1/9), ×2, 3 cm⁻¹, 0.98 km/s, 55 ps, 0.9%; branch 1 at q = (1/9, 0, 0), ×2, 4 cm⁻¹, 1.7 km/s, 16 ps, 0.8%; branch 3 at q = (1/9, 1/13, 0), ×4, 18 cm⁻¹, 2.1 km/s, 5.3 ps, 0.7%; branch 3 at q = (0, 0, 1/9), ×2, 12 cm⁻¹, 2.2 km/s, 8.2 ps, 0.7%; branch 2 at q = (0, 1/13, 1/9), ×4, 12 cm⁻¹, 2.0 km/s, 5.2 ps, 0.6%; branch 1 at q = (0, 1/13, 0), ×2, 3 cm⁻¹, 0.74 km/s, 66 ps, 0.5%; branch 3 at q = (1/9, 0, 0), ×2, 18 cm⁻¹, 2.5 km/s, 4.0 ps, 0.5%. The modes nearest Γ also stand for the longer waves that the mesh misses, so their shares, and those of the lowest frequencies, depend on the mesh. The four-phonon rates are sampled at random, so the lifetime and share of a mode that is scattered mostly that way can be far off.", "It would be 102% higher without four-phonon scattering, the same with one isotope of each element, and 13% lower by relaxation times, which treat every collision as resisting the flow. The rise without four-phonon scattering is more than those collisions' share suggests, partly since it rests on modes with little other scattering, which are sampled coarsely. Tunnelling between modes gives 29% of it, or 0.16 W/(m K), which is left out of the shares of the heat above. Our own correction for the longest sound waves, which phono3py's mesh samples poorly, gives 3% of the conductivity. In grains of 100 nm, whose walls scatter every phonon, it is 0.53 W/(m K), or 98% as much. That includes 0.16 W/(m K) of tunnelling, which was calculated again with the walls' scattering added to the modes' widths. Of the heat in those grains, tunnelling aside, half is carried below 72 cm⁻¹ and nine tenths below 314, and the lowest three branches carry 25%. With tunnelling, the conductivity within such a grain is 0.55 W/(m K) along a, 0.87 along b and 0.20 along c. Tunnelling isn't calculated again for the mean values without four-phonon scattering and with one isotope of each element, but is held at 0.16 W/(m K).", "By the fitted force constants, the lowest optical mode at Γ is 25 cm⁻¹, with 55% of its kinetic energy on Hg, 31% on As and 13% on P; and the lowest mode of the waves that double the cell, at q = (0, 0, 1/2), is 15 cm⁻¹, moving the atoms mostly along b, with 100% of its kinetic energy on Hg. Under 40 cm⁻¹ the fit can be off by tens of cm⁻¹, and can hide a weak instability. A mode can be low because its atoms are heavy, so these shares needn't show which atom is held most loosely.", "At 600 K its phonons are strongly damped. Heat then also shifts their frequencies, which is left out, and can change the value by a third or more.", "Its harmonic spectrum, by frozen waves, leaves it unsettled whether any mode is imaginary.", "The remaining notes are on the crystal's structure and ground state.", "The crystal's relaxation moved far from the starting structure."]}, "run_times": {"this_property": ["Drawing of randomly displaced supercells: 2 s on 4 vCPUs (AMD EPYC).", "r²SCAN+rVV10 single point, 248 runs: from 6 s (18 atoms, 45 k-points) to 67 s (30 atoms, 48 k-points) on 16 vCPUs, summing to 1.7 h.", "phono3py and FourPhonon, phonon Boltzmann transport with three-phonon scattering and randomly sampled four-phonon processes, after a fit of force constants to given forces (6 atoms, 2,106 three-phonon q-points): 8.7 min on 16 vCPUs (AMD EPYC).", "Together these used 30 vCPU-hours."]}}